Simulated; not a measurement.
{"formula": "K3VO4", "space_group": "I-42m", "property": "band gap under pressure", "method": {"name": "r²SCAN, from cells of slightly less and more volume with the shape and atoms relaxed, at 0 K", "program": "dft", "known_error": "In our tests of r²SCAN on nine mostly stiff crystals without moments, the gap's dE/d ln V was on average 1.0 eV from the measured one and its dE/dP 7 meV per GPa, though a soft crystal's error per GPa can be many times that."}, "notes": ["The remaining notes are on the crystal's structure and ground state.", "In a chromate or an alkali metal's vanadate, the gap in r²SCAN can be too wide, as four were by 15 to 23% in our tests."], "caution": "Some of these results are doubtful; see the notes after them.", "values": {"gap_slope_with_pressure_meV_per_GPa": null, "gap_slope_with_log_volume_eV": null, "least_direct_gap_slope_with_log_volume_eV": -0.59, "hydrostatic_bulk_modulus_GPa": 37.9}, "structure": {"cell": {"a": 5.596, "c": 10.262}, "sites": [["K", "2a", 0, 0, 0], ["K", "4d", 0, 0.5, 0.25], ["V", "2b", 0, 0, 0.5], ["O", "8i", 0.1787, 0.1787, 0.4045]], "relaxed_in": "r²SCAN", "starting_structure": "a calculated one from the Materials Project"}, "ground_state": {"method": "r²SCAN", "program": "dft", "energy_above_hull_meV_per_atom": 71, "band_gap_eV": 4.19, "magnetic_order": "none"}, "notes_on_the_results": {"notes": ["With 2% less and more volume (steps of 0.02 in ln V), and the shape and atoms relaxed, the pressure changes by +0.79 and −0.72 GPa, which is a bulk modulus of 37.9 GPa. Each 1% of volume changes a by 0.31% and c by 0.38%.", "The r²SCAN gap changes by +23 meV when squeezed and by −72 meV when stretched. Those make no single slope, as the bottom of the conduction bands moves to another k-point when squeezed. The squeezed side alone gives a dE/d ln V of −1.16 eV and the stretched side −3.61, and neither counts as a result.", "The least direct gap changes by +11 meV when squeezed and by −13 meV when stretched, so its dE/d ln V is −0.59 eV and its dE/dP is 15.5 meV per GPa.", "A slope of under 1 eV in the volume is within the method's error, so even its sign is unsure.", "The remaining notes are on the crystal's structure and ground state.", "The crystal's relaxation moved far from the starting structure.", "The crystal lies 71 meV per atom above another structure of this formula, one built by analogy with a form of K₃PO₄, in space group Pnma.", "Another structure of this formula, one from the Materials Project in space group P2_13, lies 55 meV per atom below the crystal."]}, "run_times": {"this_property": ["r²SCAN relaxation in a fixed cell, 7 runs (8 atoms, 245 k-points): from 11 s (1 step) to 24 s (4 steps) on 4 vCPUs (AMD EPYC), summing to 1.9 min.", "r²SCAN single point with band energies, 3 runs (8 atoms, 75 k-points): from 12 s (bands at 42 k-points) to 12 s (bands at 38 k-points) on 4 vCPUs (AMD EPYC), summing to 36 s.", "Together these used 10 vCPU-minutes."]}}